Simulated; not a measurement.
{"formula": "Fe(NH3)2C2O4", "space_group": "C2/c", "property": "altermagnetism and spin splitting", "method": {"name": "r²SCAN+U+rVV10 (U = 2.5 eV on Fe)", "program": "dft", "known_error": "Its classing of a given order agreed with a second analysis for all 137 antiferromagnets in our tests, so it is as sure as the calculated order and structure."}, "notes": ["The remaining notes are on the crystal's structure and ground state.", "In our tests on oxides, the gap in r²SCAN with a U missed measured ones by 0.5 eV on average, and was about as often too wide as too narrow.", "r²SCAN+U+rVV10 can choose the wrong magnetic order, or give one to a crystal that really has none."], "values": {"is_altermagnet": false, "largest_spin_moment_within_a_sphere_μB": 3.5}, "structure": {"cell": {"a": 13.175, "b": 6.731, "c": 8.809, "beta": 128.27}, "sites": [["Fe", "4e", 0, 0.2615, 0.25], ["C", "8f", 0.0587, 0.056, 0.5881], ["O", "8f", 0.095, 0.2095, 0.5518], ["O", "8f", 0.1094, -0.0134, 0.7527], ["N", "8f", 0.1504, 0.4624, 0.3243], ["H", "8f", 0.129, 0.4208, 0.7349], ["H", "8f", 0.2021, 0.4828, 0.9614], ["H", "8f", 0.2157, 0.3776, 0.327]], "relaxed_in": "r²SCAN+U+rVV10 (U = 2.5 eV on Fe)", "starting_structure": "a measured one from the Crystallography Open Database"}, "ground_state": {"method": "r²SCAN+U+rVV10", "program": "dft", "energy_above_hull_meV_per_atom": 54, "magnetic_order": "antiferromagnetic"}, "notes_on_the_results": {"notes": ["In the calculated order, spins are opposed in all of the Fe–Fe pairs at 5.18 Å and in all at 5.45 Å. The real crystal's pattern can be another.", "It isn't an altermagnet, since an inversion takes one spin's atoms to the other's, which makes the two spins' bands the same at every k-point. None of the orders that were searched is one."]}}